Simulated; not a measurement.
{"material": "AlN with Y on 25% of the cation sites, with the dopants filling whole columns along c, stress-free", "wanted": "its permittivity, stiffness and piezoelectric constants", "series": ["AlN with 12 Y on cation sites, in a cell of 48 formula units, stress-free: the dopants' arrangement changes", "AlN with 12 X on cation sites, in a cell of 48 formula units, with the dopants filling whole columns along c, stress-free: the element X changes", "AlN with n Y on cation sites, in a cell of 48 formula units, with the dopants filling whole columns along c, stress-free: the number n changes"], "method": "Plane-wave PAW DFT in our DFT code, at 0 K, in a neutral periodic cell of 48 formula units, Al36Y12N48, with a smooth cutoff centred at 570 eV (510 in HSE06). Structures were searched with the learned potential PET-MAD, and relaxed on the forces of r²SCAN+rVV10. The cell's a and c are relaxed, and it keeps its hexagonal shape. Values in r²SCAN, PBEsol, LDA and HSE06 are each relaxed again in that functional, on its own lattice. Gaps are between the last filled and the first empty level on four k-points that include Γ, after a search for lower electronic states. Optical permittivities and Born charges are by perturbation theory, on k-points that our DFT code refines. The ions' harmonic response, the stiffness and the Berry phases are by finite differences on the k-point (¼, ¼, ¼), and in HSE06 on those four points.", "definitions": "Permittivities are relative and at fixed strain, stiffnesses are at fixed field, and piezoelectric constants are the proper ones. All are those of one domain, with no part from moving walls, hopping defects or a change of phase. Axis 3 is c, from a cation to the anion that it bonds along c, and the tensors are averaged about it. d33f = e33/C33 and e31f = e31 − e33·C13/C33 are a clamped film's, kt² = e33²/(e33² + ε₀·ε33·C33), and the sound speed is the longitudinal one at open circuit. The effective polar frequency is that at which one vibration with all the Born charges' strength would give the ions' part of the permittivity. The shifts are means along axis 3, for a field or a strain along it, and linearity is tested only there. Coordinations are Hoppe's effective ones.", "known_errors": ["Mean errors of r²SCAN+rVV10 against measurements at room temperature, with marks that were set beforehand: undoped wurtzites' stiffness, 5% on 15 values (mark 10%); undoped wurtzites' piezoelectric constants, 17% on 6 values (mark 20%); undoped wurtzites' static permittivity, 8% on 5 values (mark 15%); AlScN's stiffness, 5% on 14 values (mark 10%) and 8% on 6 changes with doping (mark 50%); AlScN's piezoelectric constants e, 10% on 11 values (mark 20%) and 22% on 2 changes with doping (mark 50%); AlScN's piezoelectric constants d, 13% on 7 values (mark 30%); d33 in wurtzite alloys other than AlScN, 57% on 4 values (mark 30%), which misses; their gain in d33, 37% on 6 changes with doping (mark 50%); AlN alloys' coupling, 36% on 7 values (mark 30%) and 65% on 2 changes with doping (mark 50%), which misses; AlN alloys' sound speed, 6% on 5 values (mark 7%) and 20% on 3 changes with doping (mark 50%); AlN alloys' static permittivity, 19% on 8 values (mark 20%); wurtzites' optical permittivity, 12% on 11 values (mark 10%) and 37% on 5 changes with doping (mark 50%), which misses.", "For AlN and its alloys alone, the sizes were off by these amounts: static permittivity −35 to +15% (9 values); constants e −13 to +24% (14 values); constants d −22 to +28% (9 values); coupling −4 to +94% (7 values); stiffness −16 to +14% (19 values); optical permittivity −6 to −3% (3 values).", "Most alloys' measured values are films' or resonators', and laboratories differ by up to about half, so that error may not all be the method's. Strained films, GaN's piezoelectric constants and hosts other than AlN, GaN and ZnO weren't checked against measurements.", "Against denser k-meshes, in three alloys, the semilocal permittivities, stiffnesses and e33 moved by 0.2% at most, and the shears' e by under 2%.", "In 8 polar cells VASP, along our DFT code's patterns of shifts, differed on average by 12.6% in the ions' part of ε33, 1.2% in e33 and 0.3% in C33.", "In 12 nitride alloys, the standard deviation between two or three quasi-random arrangements was 0 to 8% in e33, 1 to 12% in d33f and 0 to 5% in ε33."], "phases": {"wurtzite": {"static_permittivity_33": {"r²SCAN+rVV10": 11.88, "r²SCAN": 11.94, "PBEsol": 12.63, "LDA": 12.34, "HSE06": 11.89}, "static_permittivity_11": {"r²SCAN+rVV10": 10.11, "r²SCAN": 10.12, "PBEsol": 10.63, "LDA": 10.46, "HSE06": 9.88}, "optical_permittivity_33": {"r²SCAN+rVV10": 4.95, "r²SCAN": 4.92, "PBEsol": 5.43, "LDA": 5.35, "HSE06": 4.76}, "optical_permittivity_11": {"r²SCAN+rVV10": 5.01, "r²SCAN": 4.98, "PBEsol": 5.47, "LDA": 5.41, "HSE06": 4.79}, "e33_C_per_m2": {"r²SCAN+rVV10": 1.81, "r²SCAN": 1.76, "PBEsol": 1.93, "LDA": 1.99, "HSE06": 1.86}, "e31_C_per_m2": {"r²SCAN+rVV10": -0.68, "r²SCAN": -0.66, "PBEsol": -0.71, "LDA": -0.73, "HSE06": -0.69}, "e15_C_per_m2": {"r²SCAN+rVV10": -0.43, "r²SCAN": -0.41, "PBEsol": -0.43, "LDA": -0.46, "HSE06": -0.41}, "d33_pm_per_V": {"r²SCAN+rVV10": 9.3, "r²SCAN": 9.1, "PBEsol": 11.4, "LDA": 11.2, "HSE06": 9.9}, "d31_pm_per_V": {"r²SCAN+rVV10": -4.0, "r²SCAN": -3.9, "PBEsol": -4.8, "LDA": -4.8, "HSE06": -4.2}, "d15_pm_per_V": {"r²SCAN+rVV10": -4.8, "r²SCAN": -4.6, "PBEsol": -5.2, "LDA": -5.3, "HSE06": -4.5}, "d33f_pm_per_V": {"r²SCAN+rVV10": 6.35, "r²SCAN": 6.21, "PBEsol": 7.47, "LDA": 7.33, "HSE06": 6.65}, "e31f_C_per_m2": {"r²SCAN+rVV10": -1.35, "r²SCAN": -1.31, "PBEsol": -1.5, "LDA": -1.54, "HSE06": -1.41}, "thickness_coupling_kt2_percent": {"r²SCAN+rVV10": 9.8, "r²SCAN": 9.4, "PBEsol": 11.4, "LDA": 11.8, "HSE06": 10.5}, "C33_GPa": {"r²SCAN+rVV10": 285, "r²SCAN": 284, "PBEsol": 259, "LDA": 272, "HSE06": 280}, "C11_GPa": {"r²SCAN+rVV10": 278, "r²SCAN": 278, "PBEsol": 263, "LDA": 274, "HSE06": 280}, "C12_GPa": {"r²SCAN+rVV10": 137, "r²SCAN": 135, "PBEsol": 134, "LDA": 140, "HSE06": 136}, "C13_GPa": {"r²SCAN+rVV10": 106, "r²SCAN": 105, "PBEsol": 106, "LDA": 111, "HSE06": 108}, "C44_GPa": {"r²SCAN+rVV10": 89, "r²SCAN": 90, "PBEsol": 83, "LDA": 86, "HSE06": 91}, "sound_speed_along_c_km_per_s": {"r²SCAN+rVV10": 8.96, "r²SCAN": 8.95, "PBEsol": 8.62, "LDA": 8.75, "HSE06": 8.92}, "gap_eV": {"r²SCAN+rVV10": 3.46, "r²SCAN": 3.49, "PBEsol": 2.94, "LDA": 3.0, "HSE06": 4.28}, "lattice_constants_A": {"r²SCAN+rVV10": [3.283, 5.108], "r²SCAN": [3.288, 5.118], "PBEsol": [3.288, 5.102], "LDA": [3.262, 5.059], "HSE06": [3.286, 5.101]}, "what_explains_them_in_r²SCAN+rVV10": {"c_over_a": 1.556, "mean_u": 0.3903, "least_and_most_buckling_of_a_column_A": [0.18, 0.74], "volume_per_cation_site_A3": 23.84, "density_g_per_cm3": 3.933, "by_element": {"Al": {"coordination": 3.9, "bond_A": 1.91, "bader_charge_e": 2.48, "born_charge_11_33_e": [2.61, 2.59], "shift_against_N_pm_per_MV_per_cm": 0.25, "shift_against_N_pm_per_percent_of_strain": 0.94}, "Y": {"coordination": 4.1, "bond_A": 2.238, "bader_charge_e": 1.98, "born_charge_11_33_e": [3.31, 3.43], "shift_against_N_pm_per_MV_per_cm": 0.49, "shift_against_N_pm_per_percent_of_strain": 1.9}, "N": {"coordination": 3.5, "bond_A": 1.939, "bader_charge_e": -2.36, "born_charge_11_33_e": [-2.78, -2.8]}}, "largest_shear_stress_that_the_held_shape_leaves_GPa": 1.1, "effective_polar_frequency_11_33_per_cm": [560, 483], "ions'_part_of_the_permittivity_33": {"linear": 6.93, "between fields of ±1 MV/cm": 6.92}, "with_the_ions_clamped": {"e33_C_per_m2": -0.48, "C33_GPa": 395}, "ions'_part_of_e33_C_per_m2": {"linear": 2.29, "between strains of ±0.5%": 2.29}}}}, "changes": {"from": "AlN with Y on 25% of the cation sites, stress-free", "the wurtzite phase's static permittivity along c": {"r²SCAN+rVV10": -0.61, "r²SCAN": -0.62, "PBEsol": -0.71, "LDA": -0.7, "HSE06": -0.6, "methods_agree_on_the_sign": "yes"}, "the wurtzite phase's e33, in C/m²": {"r²SCAN+rVV10": -0.11, "r²SCAN": -0.1, "PBEsol": -0.12, "LDA": -0.14, "HSE06": -0.08, "methods_agree_on_the_sign": "yes"}, "the wurtzite phase's d33 with its plane clamped, in pm/V": {"r²SCAN+rVV10": -0.95, "r²SCAN": -0.9, "PBEsol": -1.09, "LDA": -1.14, "HSE06": -0.84, "methods_agree_on_the_sign": "yes"}, "the wurtzite phase's thickness coupling kt², in %": {"r²SCAN+rVV10": -1.4, "r²SCAN": -1.3, "PBEsol": -1.6, "LDA": -1.7, "HSE06": -1.1, "methods_agree_on_the_sign": "yes"}, "the wurtzite phase's C33, in GPa": {"r²SCAN+rVV10": 22, "r²SCAN": 22, "PBEsol": 19, "LDA": 21, "HSE06": 20, "methods_agree_on_the_sign": "yes"}}, "r²SCAN+rVV10_structure_of_the_wurtzite_phase": {"cell_A": [[9.849, 0.0, 0.0], [0.0, 11.373, 0.0], [0.0, 0.0, 10.217]], "fractional_positions": {"Al": "0.9889 0.0003 0.9985; 0.1502 0.2516 0.9945; 0.9954 0.1599 0.2470; 0.1645 0.4116 0.2499; 0.9889 0.0003 0.4985; 0.1502 0.2516 0.4945; 0.9954 0.1599 0.7470; 0.1645 0.4116 0.7499; 0.9997 0.5070 0.0016; 0.1490 0.7596 0.0012; 0.0040 0.6789 0.2463; 0.1498 0.9243 0.2523; 0.9997 0.5070 0.5016; 0.1490 0.7596 0.5012; 0.0040 0.6789 0.7463; 0.1498 0.9243 0.7523; 0.5072 0.2376 0.0031; 0.3234 0.1683 0.2502; 0.5072 0.2376 0.5031; 0.3234 0.1683 0.7502; 0.5030 0.7607 0.0056; 0.5030 0.9285 0.2518; 0.5030 0.7607 0.5056; 0.5030 0.9285 0.7518; 0.6741 0.9953 0.9983; 0.8293 0.2407 0.0026; 0.6692 0.1460 0.2468; 0.6741 0.9953 0.4983; 0.8293 0.2407 0.5026; 0.6692 0.1460 0.7468; 0.6795 0.4991 0.0168; 0.8397 0.7562 0.0028; 0.8403 0.9218 0.2476; 0.6795 0.4991 0.5168; 0.8397 0.7562 0.5028; 0.8403 0.9218 0.7476", "Y": "0.3289 0.0028 0.9928; 0.5194 0.3894 0.2522; 0.3289 0.0028 0.4928; 0.5194 0.3894 0.7522; 0.3271 0.4889 0.9951; 0.3203 0.6781 0.2423; 0.3271 0.4889 0.4951; 0.3203 0.6781 0.7423; 0.8630 0.4093 0.2502; 0.8630 0.4093 0.7502; 0.6711 0.6841 0.2506; 0.6711 0.6841 0.7506", "N": "0.9965 0.0056 0.1863; 0.1548 0.2490 0.1848; 0.9937 0.1623 0.4365; 0.1303 0.4058 0.4294; 0.9965 0.0056 0.6863; 0.1548 0.2490 0.6848; 0.9937 0.1623 0.9365; 0.1303 0.4058 0.9294; 0.0369 0.5233 0.1805; 0.1424 0.7744 0.1834; 0.9949 0.6674 0.4348; 0.1365 0.9135 0.4358; 0.0369 0.5233 0.6805; 0.1424 0.7744 0.6834; 0.9949 0.6674 0.9348; 0.1365 0.9135 0.9358; 0.3218 0.0025 0.2253; 0.4987 0.2040 0.1816; 0.3279 0.1987 0.4336; 0.5295 0.4015 0.4788; 0.3218 0.0025 0.7253; 0.4987 0.2040 0.6816; 0.3279 0.1987 0.9336; 0.5295 0.4015 0.9788; 0.3304 0.4814 0.2232; 0.4928 0.7809 0.1835; 0.3268 0.6882 0.4694; 0.5223 0.9136 0.4342; 0.3304 0.4814 0.7232; 0.4929 0.7809 0.6835; 0.3268 0.6882 0.9694; 0.5223 0.9136 0.9342; 0.6730 0.9908 0.1869; 0.8274 0.2229 0.1865; 0.6681 0.1584 0.4358; 0.8394 0.4127 0.4765; 0.6730 0.9908 0.6869; 0.8274 0.2229 0.6865; 0.6681 0.1584 0.9358; 0.8394 0.4127 0.9765; 0.6843 0.5026 0.1993; 0.8578 0.7676 0.1845; 0.6688 0.6682 0.4766; 0.8327 0.9168 0.4367; 0.6843 0.5026 0.6993; 0.8578 0.7676 0.6845; 0.6688 0.6682 0.9766; 0.8327 0.9168 0.9367"}}, "run_times": ["one phase's search with PET-MAD, and its r²SCAN+rVV10 relaxations in our DFT code, 2 runs (96 atoms): 135 to 181 s each on 8 vCPUs (AMD EPYC).", "r²SCAN+rVV10 relaxations and responses to fields and strains, for 1 phase, in our DFT code (96 atoms): 1,552 s on 16 vCPUs (AMD EPYC 9755).", "the phases relaxed again in r²SCAN, in our DFT code, with steps from PET-MAD (96 atoms): 71 s on 8 vCPUs (Intel Xeon).", "r²SCAN relaxations and responses to fields and strains, for 1 phase, in our DFT code (96 atoms): 1,083 s on 16 vCPUs (Intel Xeon).", "the phases relaxed again in PBEsol, in our DFT code, with steps from PET-MAD (96 atoms): 53 s on 8 vCPUs (AMD EPYC 9755).", "PBEsol relaxations and responses to fields and strains, for 1 phase, in our DFT code (96 atoms): 562 s on 16 vCPUs (Intel Xeon Platinum 8488C).", "the phases relaxed again in LDA, in our DFT code, with steps from PET-MAD (96 atoms): 68 s on 8 vCPUs (Intel Xeon).", "LDA relaxations and responses to fields and strains, for 1 phase, in our DFT code (96 atoms): 722 s on 16 vCPUs (Intel Xeon).", "HSE06 relaxations and responses to fields and strains, for 1 phase, in our DFT code (96 atoms): 135 s on one H100."]}